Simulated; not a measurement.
{"formula": "La5RhTe4", "space_group": "I4/mmm", "property": "electric field gradients and quadrupole couplings", "method": {"name": "r²SCAN+rVV10", "program": "dft", "known_error": "In our tests on 74 crystals, 83 quadrupole couplings of various elements lay typically 10% from the measured ones, and within 25% four times in five, though small ones can be far off."}, "notes": ["The gradients are for atoms at rest. Vzz is the tensor's principal value of largest size. A coupling is the size of eQVzz/h, for the isotope's tabulated quadrupole moment Q (Stone, IAEA, INDC(NDS)-0833, 2021). A site's number counts its element's sites in the structure's order.", "Spin–orbit coupling is left out, which can move the gradients at and beside Te. In our tests it moved some heavy elements' by next to nothing, and Bi's in Bi₂Se₃ by over half."], "caution": "Some of these results are doubtful; see the notes after them.", "structure": {"cell": {"a": 4.529, "c": 31.693}, "sites": [["La", "2a", 0, 0, 0], ["La", "4e", 0, 0, 0.2051], ["La", "4e", 0, 0, 0.416], ["Rh", "2b", 0, 0, 0.5], ["Te", "4e", 0, 0, 0.1017], ["Te", "4e", 0, 0, 0.3079]], "relaxed_in": "r²SCAN+rVV10", "starting_structure": "a calculated one from the Alexandria database"}, "values": {"sites": {"La1": {"Vzz_1e21_V_per_m2": 5.53, "asymmetry": 0.0, "Vzz_axis": "along c (towards a neighbouring Te)", "isotope": "139La", "quadrupole_coupling_size_MHz": 27.6, "highest_NQR_line_MHz": 5.91}, "La2": {"Vzz_1e21_V_per_m2": 1.48, "asymmetry": 0.0, "Vzz_axis": "along c (towards a neighbouring Te)", "isotope": "139La", "quadrupole_coupling_size_MHz": 7.37, "highest_NQR_line_MHz": 1.58}, "La3": {"Vzz_1e21_V_per_m2": 7.96, "asymmetry": 0.0, "Vzz_axis": "along c (towards a neighbouring Rh)", "isotope": "139La", "quadrupole_coupling_size_MHz": 39.6, "highest_NQR_line_MHz": 8.49}, "Rh": {"Vzz_1e21_V_per_m2": 24.8, "asymmetry": 0.0}, "Te1": {"Vzz_1e21_V_per_m2": -4.02, "asymmetry": 0.0}, "Te2": {"Vzz_1e21_V_per_m2": 2.55, "asymmetry": 0.0}}}, "ground_state": {"method": "r²SCAN+rVV10", "program": "dft", "energy_above_hull_meV_per_atom": 40, "magnetic_order": "none"}, "notes_on_the_results": {"notes": ["At Rh, Te1 and Te2, a coarser mesh of k-points may change the gradient by up to a quarter, or by 0.04 × 10²¹ V/m² where it is small."]}, "run_times": {"this_property": ["r²SCAN+rVV10 single point with electric field gradients, 2 runs (10 atoms): 18 s (675 k-points) and 26 s (1,323 k-points) on 16 vCPUs (AMD EPYC)."]}}